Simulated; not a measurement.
{"formula": "EuPd", "space_group": "Cmcm", "property": "relaxed structure and formation energy", "method": {"name": "r²SCAN", "program": "dft", "known_error": "On alloys and other crystals with few anions or none in our tests, it missed measured formation enthalpies by 0.05 eV per atom and volumes by 1.5% on average. Its competing phases and elements may have used one too. Put on one zero, their energies agreed within 0.13 meV per atom in nine of ten, but about one magnetic run in fifty ended in another state."}, "notes": ["A learned potential took the relaxation's first steps, and DFT finished it. No distortion of lower symmetry was looked for, except any that an order of spins or orbitals brings, so the crystal may be unstable against one.", "The hull is built from a list of measured and predicted phases of these elements, in the same method. Most of those were relaxed by a learned potential and then loosely by DFT, which in a few left the potential's cell as it was.", "In our tests the cohesive energies of 22 transition metals missed by 0.4 eV per atom on average, and a compound carries its elements' errors in proportion.", "The states at the Fermi level are averaged over about 0.1 eV.", "r²SCAN puts Eu's filled 4f levels too high, which narrows the gap of a compound of divalent Eu or closes it, and its volume can be 5% too small.", "r²SCAN can choose the wrong magnetic order in a metal."], "caution": "Some of these results are doubtful; see the notes after them.", "structure": {"cell": {"a": 4.039, "b": 11.107, "c": 4.429}, "sites": [["Eu", "4c", 0, 0.1398, 0.25], ["Pd", "4c", 0, 0.4213, 0.25]], "relaxed_in": "r²SCAN", "before_relaxation": {"source": "a calculated one from the Materials Project", "space_group": "Cmcm", "cell": {"a": 4.068, "b": 11.123, "c": 4.423}, "sites": [["Eu", "4c", 0, 0.1395, 0.25], ["Pd", "4c", 0, 0.4219, 0.25]]}}, "values": {"formation_energy_eV_per_atom": -0.71, "energy_above_hull_meV_per_atom": 0, "cohesive_energy_eV_per_atom": 3.85, "band_gap_eV": 0.0, "states_at_fermi_level_per_eV_per_atom": 0.87, "unenhanced_sommerfeld_coefficient_mJ_per_K2_per_mol_of_atoms": 2.05, "density_g_per_cm3": 8.64, "volume_Å3_per_atom": 24.84, "magnetic_order": "antiferromagnetic", "kind_of_order_is_decided_in_this_method": false, "net_moment_μB_per_formula_unit": 0.0, "dimensions_of_bonding": 3, "is_polar": false, "nearest_neighbours_Å": {"Pd–Pd": 2.82, "Eu–Pd": 3.07}, "neighbours": {"Eu": "7 Pd (4 at 3.07, 1 at 3.13 and 2 at 3.16 Å) and 6 Eu (2 at 3.81 and 4 at 3.87 Å)", "Pd": "2 Pd at 2.82 Å and 7 Eu (4 at 3.07, 1 at 3.13 and 2 at 3.16 Å)"}, "lowest_mixture_of_other_formulas": [{"formula": "Eu5Pd4", "space_group": "Pnma", "share_of_atoms": 0.75, "formation_energy_eV_per_atom": -0.662, "structure_is_by_analogy": true}, {"formula": "EuPd2", "space_group": "Fd-3m", "share_of_atoms": 0.25, "formation_energy_eV_per_atom": -0.749, "structure_is_from": "the Materials Project"}], "energy_above_that_mixture_meV_per_atom": -26}, "notes_on_the_results": {"notes": ["The formation energy is relative to distorted bcc Eu (antiferromagnetic in r²SCAN) and fcc Pd (ferromagnetic in r²SCAN, unlike the real metal; the moments lower it by about 10 meV per atom).", "Another structure of this formula, one built by analogy with a form of TbPd, in space group Pnma, lies 10 meV per atom above the crystal.", "The relaxed crystal is itself among the listed phases, one from the Materials Project, and the Materials Project or the COD lists a sample in its space group.", "The magnetic order is undecided, since the lowest states are too close to rank with confidence."]}, "run_times": {"relaxation_and_ground_state": ["r²SCAN single point, 9 runs (spin-polarised): from 9 s (4 atoms, 100 k-points) to 21 s (4 atoms, 768 k-points, light settings) on 4 vCPUs (AMD EPYC), summing to 2.5 min.", "r²SCAN single point, 7 runs (spin-polarised): from 8 s (8 atoms, 270 k-points, light settings) to 43 s (16 atoms, 192 k-points, light settings) on 16 vCPUs, summing to 2.3 min.", "r²SCAN relaxation, 3 runs (spin-polarised): from 11 s (4 atoms, 420 k-points, 6 steps) to 27 s (8 atoms, 1,056 k-points, 4 steps) on 16 vCPUs (AMD EPYC), summing to 57 s.", "r²SCAN single point with band energies (8 atoms, 1,056 k-points, bands at 219 k-points, spin-polarised): 2.0 min on 16 vCPUs (Intel Xeon).", "Together these used 94 vCPU-minutes."]}}